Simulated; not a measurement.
{"formula": "Zn4MnS5", "space_group": "Cm", "property": "altermagnetism and spin splitting", "method": {"name": "r²SCAN", "program": "dft", "known_error": "Its classing of a given order agreed with a second analysis for all 137 antiferromagnets in our tests, so it is as sure as the calculated order and structure."}, "notes": ["These values belong to the calculated collinear order, which may well not be the real one, and another order would have others.", "The remaining notes are on the crystal's structure and ground state.", "r²SCAN can choose the wrong magnetic order, or give one to a crystal that really has none."], "caution": "The crystal's structure or ground state is in some doubt; see the notes after the results.", "structure": {"cell": {"a": 33.246, "b": 3.819, "c": 6.291, "beta": 89.92}, "sites": [["Zn", "2a", 0, 0, 0], ["Zn", "2a", 0.0651, 0, 0.5], ["Zn", "2a", 0.1962, 0, -0.0018], ["Zn", "2a", 0.2638, 0, 0.4979], ["Zn", "2a", 0.466, 0, 0.4991], ["Zn", "2a", 0.5981, 0, -0.0008], ["Zn", "2a", 0.6644, 0, 0.4994], ["Zn", "2a", 0.865, 0, 0.4975], ["Mn", "2a", 0.3995, 0, 0.9984], ["Mn", "2a", 0.7969, 0, 0.9974], ["S", "2a", 0.0658, 0, 0.1271], ["S", "2a", 0.1975, 0, 0.6257], ["S", "2a", 0.2619, 0, 0.127], ["S", "2a", 0.3989, 0, 0.6158], ["S", "2a", 0.4676, 0, 0.1274], ["S", "2a", 0.5981, 0, 0.6263], ["S", "2a", 0.6639, 0, 0.1264], ["S", "2a", 0.798, 0, 0.615], ["S", "2a", 0.8646, 0, 0.1271], ["S", "2a", 0.9988, 0, 0.6271]], "relaxed_in": "r²SCAN", "starting_structure": "a calculated one from the Materials Project"}, "values": {"is_altermagnet": false, "largest_spin_moment_within_a_sphere_μB": 4.13}, "ground_state": {"method": "r²SCAN", "program": "dft", "energy_above_hull_meV_per_atom": 10, "magnetic_order": "antiferromagnetic"}, "notes_on_the_results": {"notes": ["In the calculated order, spins are opposed in all of the Mn1–Mn1 pairs at 3.82 Å and in all of the Mn2–Mn2 pairs at 3.82 Å. An element's sites are numbered as they come in the structure. The real crystal's pattern can be another.", "It isn't an altermagnet, since a translation takes one spin's atoms to the other's, which makes the two spins' bands the same at every k-point. None of the orders that were searched is one.", "The remaining notes are on the crystal's structure and ground state.", "In its magnetic order, a distortion shifts atoms by up to 0.02 Å, which is averaged out in the structure that is given.", "Without a U, the gap in r²SCAN of a compound with moments on an open d shell can be several times too narrow."]}}